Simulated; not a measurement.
{"formula": "LiCa2PuS4", "space_group": "P2/m", "property": "band gap", "method": {"name": "HSE06, without phonons or spin–orbit coupling", "program": "dft", "known_error": "We have no test on such magnets, and in our tests on four magnetic dioxides of actinides HSE06 missed the measured gap by 0.3 eV on average."}, "notes": ["HSE06 with spin–orbit coupling isn't set up here for magnets.", "Spin–orbit coupling, which is left out, splits a partly filled f shell, and may change this gap markedly.", "The remaining notes are on the crystal's structure and ground state.", "A partly filled 5f shell has several states in r²SCAN, and a calculation can end in one that is up to 0.1 eV per atom above the lowest, with another gap and another ranking of the magnetic orders.", "r²SCAN puts the filled 5f levels of plutonium too high and the empty ones too low, so the real gap may be much wider than r²SCAN's.", "The ground state's two gaps alone don't show whether spin–orbit coupling has inverted the bands.", "r²SCAN can choose the wrong magnetic order, or give one to a crystal that really has none."], "caution": "The crystal's structure or ground state is in some doubt; see the notes after the results.", "structure": {"cell": {"a": 6.824, "b": 4.041, "c": 6.891, "beta": 108.73}, "sites": [["Li", "1a", 0, 0, 0], ["Ca", "1f", 0, 0.5, 0.5], ["Ca", "1g", 0.5, 0, 0.5], ["Pu", "1e", 0.5, 0.5, 0], ["S", "2m", 0.2495, 0, 0.7566], ["S", "2n", 0.2527, 0.5, 0.2485]], "relaxed_in": "r²SCAN", "starting_structure": "a calculated one from the Alexandria database"}, "values": {"band_gap_eV": 1.61, "gap_type": "direct", "valence_top_at": "Γ", "conduction_bottom_at": "Γ", "least_direct_gap_eV": 1.61, "band_gap_with_spin_orbit_eV": null}, "ground_state": {"method": "r²SCAN", "program": "dft", "energy_above_hull_meV_per_atom": 35, "band_gap_eV": 0.68, "band_gap_with_spin_orbit_eV": 0.41, "magnetic_order": "ferromagnetic", "kind_of_order_is_decided_in_this_method": false}, "notes_on_the_results": {"notes": ["Both edges belong to the majority spin.", "The remaining notes are on the crystal's structure and ground state.", "The ground state's moments on plutonium are the spins alone, without the orbital moments that spin–orbit coupling brings. The real moments on plutonium, and their order, may be quite different, or they may vanish.", "The magnetic order is undecided, since the lowest states are too close to rank with confidence.", "The gap depends on the order: in r²SCAN and on the same k-points, another state, with opposed spins and no net moment, has a gap that is 0.12 eV wider."]}, "run_times": {"this_property": ["HSE06 single point with band energies, 2 runs (8 atoms, 45 k-points, bands at 9 k-points, spin-polarised): 1.8 to 7.3 min each on 16 vCPUs (AMD EPYC).", "PBEsol+U single point, 2 runs (8 atoms, 18 k-points, spin-polarised): 12 to 14 s each on 4 vCPUs (Intel Xeon).", "PBEsol+U search for the lowest filling of the orbitals (8 atoms, 18 k-points, spin-polarised, light settings): 83 s on 4 vCPUs (Intel Xeon).", "Together these used 2.5 vCPU-hours."]}}